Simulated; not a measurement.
{"formula": "KC3O5N4H", "space_group": "P-1", "property": "electric field gradients and quadrupole couplings", "method": {"name": "r²SCAN", "program": "dft", "known_error": "In our tests on 74 crystals, 83 quadrupole couplings of various elements lay typically 10% from the measured ones, and within 25% four times in five, though small ones can be far off."}, "notes": ["The gradients are for atoms at rest. Vzz is the tensor's principal value of largest size. A coupling is the size of eQVzz/h, for the isotope's tabulated quadrupole moment Q (Stone, IAEA, INDC(NDS)-0833, 2021). A site's number counts its element's sites in the structure's order.", "Our tests had no ²H, and no ¹⁴N in a molecule. Where water or a CH₃, NH₃ or NH₄ group turns, a measured coupling is an average, and can be far smaller.", "The remaining notes are on the crystal's structure and ground state.", "The gap in r²SCAN is typically 20 to 30% too narrow, by our tests."], "caution": "Some of these results are doubtful; see the notes after them.", "values": {"sites": {"K": {"Vzz_1e21_V_per_m2": -1.44, "asymmetry": 0.3, "isotope": "39K", "quadrupole_coupling_size_MHz": 2.11, "highest_NQR_line_MHz": 1.07}, "C1": {"Vzz_1e21_V_per_m2": -3.79, "asymmetry": 0.11}, "C2": {"Vzz_1e21_V_per_m2": 1.5, "asymmetry": 0.85}, "C3": {"Vzz_1e21_V_per_m2": -4.19, "asymmetry": 0.53}, "O1": {"Vzz_1e21_V_per_m2": 21.1, "asymmetry": 0.93, "isotope": "17O", "quadrupole_coupling_size_MHz": 13.0, "highest_NQR_line_MHz": 3.49}, "O2": {"Vzz_1e21_V_per_m2": 20.9, "asymmetry": 0.97, "isotope": "17O", "quadrupole_coupling_size_MHz": 12.9, "highest_NQR_line_MHz": 3.43}, "O3": {"Vzz_1e21_V_per_m2": 21.4, "asymmetry": 0.84, "isotope": "17O", "quadrupole_coupling_size_MHz": 13.2, "highest_NQR_line_MHz": 3.6}, "O4": {"Vzz_1e21_V_per_m2": 16.2, "asymmetry": 0.16, "isotope": "17O", "quadrupole_coupling_size_MHz": 10.0, "highest_NQR_line_MHz": 2.99}, "O5": {"Vzz_1e21_V_per_m2": 20.9, "asymmetry": 0.98, "isotope": "17O", "quadrupole_coupling_size_MHz": 12.9, "highest_NQR_line_MHz": 3.43}, "N1": {"Vzz_1e21_V_per_m2": -7.94, "asymmetry": 0.05, "Vzz_axis": "along c", "isotope": "14N", "quadrupole_coupling_size_MHz": 3.92, "highest_NQR_line_MHz": 2.99}, "N2": {"Vzz_1e21_V_per_m2": 1.72, "asymmetry": 0.64, "Vzz_axis": "at 30° to its shortest bond (to O)", "isotope": "14N", "quadrupole_coupling_size_MHz": 0.851, "highest_NQR_line_MHz": 0.775}, "N3": {"Vzz_1e21_V_per_m2": 1.69, "asymmetry": 0.69, "Vzz_axis": "at 27° to its shortest bond (to O)", "isotope": "14N", "quadrupole_coupling_size_MHz": 0.833, "highest_NQR_line_MHz": 0.769}, "N4": {"Vzz_1e21_V_per_m2": 12.0, "asymmetry": 0.76, "Vzz_axis": "towards a neighbouring O", "isotope": "14N", "quadrupole_coupling_size_MHz": 5.93, "highest_NQR_line_MHz": 5.58}, "H": {"Vzz_1e21_V_per_m2": 2.79, "asymmetry": 0.07, "isotope": "2H", "quadrupole_coupling_size_MHz": 0.193, "highest_NQR_line_MHz": 0.148}}}, "structure": {"cell": {"a": 6.815, "b": 7.218, "c": 7.836, "alpha": 85.09, "beta": 82.54, "gamma": 65.01}, "sites": [["K", "2i", 0.1909, 0.1642, 0.4354], ["C", "2i", 0.2376, 0.1319, 0.902], ["C", "2i", 0.3903, 0.3282, 0.8403], ["C", "2i", 0.4876, 0.4552, 0.7418], ["O", "2i", 0.1611, 0.7176, 0.7737], ["O", "2i", 0.1991, 0.5404, 0.4042], ["O", "2i", 0.1983, 0.8244, 0.2863], ["O", "2i", 0.2804, 0.1776, 0.0501], ["O", "2i", 0.4222, 0.7771, 0.6247], ["N", "2i", 0.301, 0.2183, 0.7681], ["N", "2i", 0.2961, 0.6356, 0.3193], ["N", "2i", 0.3556, 0.6583, 0.7106], ["N", "2i", 0.3835, 0.3098, 0.0079], ["H", "2i", 0.1588, 0.0292, 0.9064]], "relaxed_in": "r²SCAN", "starting_structure": "a measured one from the Crystallography Open Database"}, "ground_state": {"method": "r²SCAN", "program": "dft", "energy_above_hull_meV_per_atom": 711, "magnetic_order": "none"}, "notes_on_the_results": {"notes": ["By Löwdin's projections, N1's p orbital along the axis of Vzz holds 1.58 electrons, and the two across it 1.16 each on average; N2's p orbital along the axis of Vzz holds 0.97 electrons, and the two across it 1.16 each on average; N4's p orbital along the axis of Vzz holds 0.83 electrons, and the two across it 1.38 each on average. These counts move charge from anions to cations, so they compare only between sites with like neighbours, and to about 0.03 electron. In our tests such counts followed large changes of a gradient, but not always those of about 10%.", "Where the asymmetry is near 1, Vzz's sign and axis say little."]}, "run_times": {"this_property": ["r²SCAN single point with electric field gradients (28 atoms, 120 k-points): 11 s on 16 vCPUs (AMD EPYC).", "r²SCAN single point (28 atoms, 120 k-points): 20 s on 16 vCPUs (AMD EPYC).", "Together these used 8.3 vCPU-minutes."]}}